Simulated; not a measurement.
{"formula": "Zn2NF", "space_group": "I-42d", "property": "electric field gradients and quadrupole couplings", "method": {"name": "r²SCAN", "program": "dft", "known_error": "In our tests on 74 crystals, 83 quadrupole couplings of various elements lay typically 10% from the measured ones, and within 25% four times in five, though small ones can be far off."}, "notes": ["The gradients are for atoms at rest. Vzz is the tensor's principal value of largest size. A coupling is the size of eQVzz/h, for the isotope's tabulated quadrupole moment Q (Stone, IAEA, INDC(NDS)-0833, 2021).", "The remaining notes are on the crystal's structure and ground state.", "The gap in r²SCAN is typically 20 to 30% too narrow, by our tests."], "caution": "The crystal's structure or ground state is in some doubt; see the notes after the results.", "structure": {"cell": {"a": 4.636, "c": 9.806}, "sites": [["Zn", "8d", 0.1866, 0.25, 0.125], ["N", "4a", 0, 0, 0], ["F", "4b", 0, 0, 0.5]], "relaxed_in": "r²SCAN", "starting_structure": "a calculated one from the Alexandria database"}, "values": {"sites": {"Zn": {"Vzz_1e21_V_per_m2": -17.3, "asymmetry": 0.33, "isotope": "67Zn", "quadrupole_coupling_size_MHz": 51.0, "highest_NQR_line_MHz": 15.0}, "N": {"Vzz_1e21_V_per_m2": 0.39, "asymmetry": 0.0, "Vzz_axis": "along c", "isotope": "14N", "quadrupole_coupling_size_MHz": 0.195, "highest_NQR_line_MHz": 0.146}, "F": {"Vzz_1e21_V_per_m2": 0.27, "asymmetry": 0.0}}}, "ground_state": {"method": "r²SCAN", "program": "dft", "energy_above_hull_meV_per_atom": 29, "magnetic_order": "none"}, "notes_on_the_results": {"notes": ["By Löwdin's projections, N's p orbital along the axis of Vzz holds 1.63 electrons, and the two across it 1.65 each on average. These counts move charge from anions to cations, so they compare only between sites with like neighbours, and to about 0.03 electron. In our tests an imbalance of under 0.2 electron followed the gradient poorly.", "The remaining notes are on the crystal's structure and ground state.", "The crystal lies 29 meV per atom above another structure of this formula, one from our own calculations in space group Pbam."]}, "run_times": {"this_property": ["r²SCAN single point with electric field gradients (8 atoms, 400 k-points): 11 s on 4 vCPUs (AMD EPYC).", "r²SCAN single point (8 atoms, 400 k-points): 13 s on 4 vCPUs (AMD EPYC).", "Together these used 96 vCPU-seconds."]}}